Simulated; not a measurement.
{"formula": "Cu2ZnGeS4", "space_group": "I-4", "property": "infrared spectrum", "method": {"name": "r²SCAN, from the harmonic vibrations at Γ and the Born charges", "program": "dft", "known_error": "In our tests of r²SCAN on 200 measured infrared and Raman lines of 41 crystals, half of the frequencies were within 1.6% and nine in ten within 7%, soft ones worst, but no intensity was compared with a measurement."}, "notes": ["By symmetry, the optical modes are 3A, seen in Raman spectra alone; and 6B + 6E, seen in both Raman and infrared spectra.", "The lines are at their harmonic, transverse frequencies. Stability away from Γ wasn't calculated. Only some are described one by one, mostly the strongest. Intensities are areas, averaged over directions and for a mole of the formula as it's written. A relative one has the largest as 100. Brackets give the direction of the field that is absorbed. Only the main shares of the kinetic energy are given. A line with no motion named may still stretch bonds.", "The remaining notes are on the crystal's structure and ground state.", "r²SCAN puts Cu's and Ag's filled d levels too high, so such a compound's gap is typically 0.6 to 1.1 eV too narrow, and can close."], "values": {"infrared_active_lines": 12, "strongest_line_cm-1": 359, "its_intensity_km_per_mol": 486, "total_intensity_km_per_mol": 1706, "highest_polar_longitudinal_frequency_cm-1": 387, "lines": [{"frequency_cm-1": 81, "symmetry": "E (⊥ c)", "relative_intensity": 0, "raman_active": true, "kinetic_energy": "Cu 71%, S 15%"}, {"frequency_cm-1": 165, "symmetry": "E (⊥ c)", "relative_intensity": 2, "raman_active": true, "kinetic_energy": "Cu 49%, Ge 22%, Zn 18%"}, {"frequency_cm-1": 189, "symmetry": "B (∥ c)", "relative_intensity": 5, "raman_active": true, "kinetic_energy": "Zn 33%, Ge 28%, Cu 27%"}, {"frequency_cm-1": 254, "symmetry": "B (∥ c)", "relative_intensity": 43, "raman_active": true, "kinetic_energy": "S 76%", "motion": "stretches Cu–S"}, {"frequency_cm-1": 267, "symmetry": "E (⊥ c)", "relative_intensity": 60, "raman_active": true, "kinetic_energy": "S 78%", "motion": "stretches Cu–S"}, {"frequency_cm-1": 300, "symmetry": "E (⊥ c)", "relative_intensity": 63, "raman_active": true, "kinetic_energy": "S 77%, Zn 17%"}, {"frequency_cm-1": 339, "symmetry": "B (∥ c)", "relative_intensity": 16, "raman_active": true, "kinetic_energy": "S 88%"}, {"frequency_cm-1": 359, "symmetry": "E (⊥ c)", "relative_intensity": 100, "raman_active": true, "kinetic_energy": "S 73%, Ge 27%", "motion": "stretches Ge–S"}, {"frequency_cm-1": 367, "symmetry": "B (∥ c)", "relative_intensity": 60, "raman_active": true, "kinetic_energy": "S 74%, Ge 26%", "motion": "stretches Ge–S"}], "all_absorbing_lines_cm-1": [81, 99, 106, 117, 165, 189, 254, 267, 300, 339, 359, 367], "their_relative_intensities": [0, 1, 0, 1, 2, 5, 43, 60, 63, 16, 100, 60]}, "structure": {"cell": {"a": 5.307, "c": 10.524}, "sites": [["Cu", "2a", 0, 0, 0], ["Cu", "2c", 0, 0.5, 0.25], ["Zn", "2b", 0, 0, 0.5], ["Ge", "2d", 0, 0.5, 0.75], ["S", "8g", 0.2423, 0.2501, 0.8729]], "relaxed_in": "r²SCAN", "starting_structure": "a calculated one from the Materials Cloud three-dimensional crystals database, as copied in the data set Massive Atomic Diversity"}, "ground_state": {"method": "r²SCAN", "program": "dft", "energy_above_hull_meV_per_atom": 0, "magnetic_order": "none"}, "notes_on_the_results": {"notes": ["The Born charges, as means over directions and each element's atoms, are 0.66 for Cu, 2.09 for Zn, 2.99 for Ge and −1.60 for S."]}, "run_times": {"this_property": ["r²SCAN DFPT Γ-point phonons, permittivity and Born charges with their ground state (8 atoms, 144 k-points, 8×8×8 k-mesh for the field's response in a reduced basis): 5.2 min on 16 vCPUs (Intel Xeon)."]}}